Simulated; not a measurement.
{"formula": "Bi4(P2Se6)3", "space_group": "P-1", "property": "surface energy and band edges", "of": {"face": "(0 1 0)", "terminations": ["Se, with Se at 0.23 Å, Se at 0.56 Å and Se at 0.97 Å beneath it as cut", "Se, with P at 0.21 Å and Se at 0.58 Å beneath it as cut"]}, "method": {"name": "r²SCAN+rVV10 on a slab, with HSE06 for the band edges that are marked so", "program": "dft", "known_error": "We haven't tested such a face's values against measurement."}, "notes": ["The surface stress is rough: in our test on one face of a metal, it went from 0.8 to 1.9 N/m with the mesh and the thickness.", "The slab's two sides differ, so its energy and stress are their means, and any pair of numbers is in the order of the terminations.", "The slab is bare and stoichiometric. A learned potential (PET-OMat) chose its cut and starting positions, from which r²SCAN+rVV10 relaxed it, with its middle held. A reconstruction may have been missed.", "The remaining notes are on the crystal's structure and ground state.", "Without spin–orbit coupling, the gap in r²SCAN+rVV10 of a compound of Pb, Bi or Po can be far wider than the real one, as it is in PbTe and Bi₂Te₃.", "With spin–orbit coupling a gap in r²SCAN+rVV10 is usually too narrow, so it needn't be nearer the real one than the gap without."], "caution": "Some of these results are doubtful; see the notes after them.", "values": {"mean_surface_energy_J_per_m2": 0.42, "ionisation_energy_eV": null, "electron_affinity_eV": null, "mean_tensile_surface_stress_averaged_over_directions_N_per_m": 0.0, "outer_atoms_move_out_from_slab_middle_A": [{"Se": 0.24}, {"Se": -0.16}]}, "structure": {"cell": {"a": 6.796, "b": 12.261, "c": 17.899, "alpha": 93.81, "beta": 90.43, "gamma": 91.58}, "sites": [["Bi", "2i", 0.0211, 0.1001, 0.1128], ["Bi", "2i", 0.0664, 0.4673, 0.8108], ["Bi", "2i", 0.4317, 0.9721, 0.3103], ["Bi", "2i", 0.4704, 0.6053, 0.6158], ["P", "2i", 0.0525, 0.1647, 0.7716], ["P", "2i", 0.0611, 0.4894, 0.4423], ["P", "2i", 0.0732, 0.8248, 0.113], ["P", "2i", 0.4278, 0.4131, 0.1512], ["P", "2i", 0.4308, 0.0792, 0.4872], ["P", "2i", 0.4523, 0.7468, 0.8197], ["Se", "2i", 0.1168, 0.9888, 0.7494], ["Se", "2i", 0.1203, 0.3179, 0.4193], ["Se", "2i", 0.1432, 0.6553, 0.0835], ["Se", "2i", 0.155, 0.3782, 0.0861], ["Se", "2i", 0.1593, 0.4362, 0.6271], ["Se", "2i", 0.1725, 0.7771, 0.3009], ["Se", "2i", 0.1651, 0.0294, 0.4216], ["Se", "2i", 0.1677, 0.1043, 0.9519], ["Se", "2i", 0.1986, 0.7008, 0.7463], ["Se", "2i", 0.3009, 0.1887, 0.244], ["Se", "2i", 0.3144, 0.2706, 0.779], ["Se", "2i", 0.3273, 0.9396, 0.114], ["Se", "2i", 0.3344, 0.5949, 0.446], ["Se", "2i", 0.3514, 0.8501, 0.5869], ["Se", "2i", 0.3552, 0.5102, 0.9203], ["Se", "2i", 0.3643, 0.1668, 0.5938], ["Se", "2i", 0.3753, 0.5095, 0.258], ["Se", "2i", 0.3886, 0.8322, 0.9267]], "relaxed_in": "r²SCAN+rVV10", "starting_structure": "a measured one from the Crystallography Open Database", "slab": {"atoms": 112, "thickness_A": 24.5, "surface_cell": {"a": 6.8, "b": 17.9, "gamma": 89.6}}}, "ground_state": {"method": "r²SCAN+rVV10", "program": "dft", "energy_above_hull_meV_per_atom": 0, "magnetic_order": "none"}, "notes_on_the_results": {"notes": ["Once relaxed, the slab seems to have an electric field inside, which tilts its levels from one face to the other. So its levels are unreliable, and aren't given as values.", "Relaxing forms new P–Se bonds of 2.20 Å in place of severed ones.", "It moves Se atoms by up to 1.4 Å, so the values are of a face that has rearranged, and may no longer end as it was cut.", "The slab has next to no gap, because its faces have states of their own or charge passes between them. Moments or a larger reconstruction could open a gap and lower the energy.", "The cut breaks 1.6 Bi–Se (3.01 to 3.20 Å), 1.6 P–Se (2.18 to 2.20 Å) and 0.8 P–P (2.24 Å) bonds per nm², besides 0.8 Bi–Se (3.57 Å) contacts, for the two new faces together.", "The values leave out spin–orbit coupling, which takes the crystal's gap from 1.64 to 1.25 eV, and can move both band edges.", "Another cut of this face, which the learned potential puts about as low or lower, wasn't calculated to the end or failed a check.", "The remaining notes are on the crystal's structure and ground state.", "The ground state's band edges weren't searched for again with spin–orbit coupling, so its gap with that may be too wide."]}, "run_times": {"this_property": ["The learned potential PET-OMat, first guess at the structure, which DFT may not use (56 atoms): 15 s on 4 vCPUs (AMD EPYC).", "The learned potential PET-OMat, screening and relaxations of candidate slabs, 4 runs: from 3.8 min (at most 128 atoms, 1 face) to 8.6 min (at most 128 atoms, 14 faces) on 16 vCPUs, summing to 22 min.", "r²SCAN+rVV10 relaxation in a fixed cell (56 atoms, 6 k-points, cell with vacuum, 7 steps): 45 s on 16 vCPUs (AMD EPYC).", "r²SCAN+rVV10 single point, 2 runs (56 atoms): 4 s (6 k-points, cell with vacuum) and 4 s (12 k-points) on one H100 GPU.", "r²SCAN+rVV10 single point (56 atoms, 20 k-points): 2.5 min on 4 vCPUs (Intel Xeon 6975P-C).", "r²SCAN+rVV10 relaxation in a fixed cell, 7 runs (cell with vacuum): from 50 s (56 atoms, 3 k-points, 8 steps) to 11 min (112 atoms, 18 k-points, 6 steps) on 16 vCPUs (AMD EPYC), summing to 26 min.", "r²SCAN+rVV10 single point, 16 runs: from 16 s (56 atoms, 2 k-points, cell with vacuum) to 10 min (112 atoms, 32 k-points, cell with vacuum) on 16 vCPUs, summing to 48 min.", "r²SCAN+rVV10 single point with band energies, 5 runs: from 17 s (56 atoms, 6 k-points, bands at 1 k-point) to 14 min (112 atoms, 32 k-points, bands at 17 k-points, cell with vacuum) on 16 vCPUs, summing to 26 min.", "HSE06 single point with band energies (56 atoms, 4 k-points, bands at 3 k-points): 94 s on 32 vCPUs (AMD EPYC).", "HSE06 single point, 3 runs (cell with vacuum): from 53 s (56 atoms, 2 k-points) to 9.9 min (56 atoms, 6 k-points) on 16 vCPUs (AMD EPYC), summing to 15 min.", "Together these used 38 vCPU-hours and 7 s of an H100.", "These runs were for 4 cuts of its faces together."]}}